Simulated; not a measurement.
{"formula": "PbNp(PO4)2", "space_group": "R-3", "property": "magnetic ground state among collinear orders", "method": {"name": "r²SCAN", "program": "dft", "known_error": "On compounds of Ce, Yb and the actinides in our tests, it told rightly whether a magnet has a net moment or is an antiferromagnet in 29 of 41, and gave moments to 30 of 43 that have no magnetic order."}, "notes": ["The moments are spins alone, and a site's is that within a sphere whose radius is about 0.4 of its atom's shortest bond.", "The values with spin–orbit coupling rest on a further run, with no atom moved and the spins started along c. All the others leave it out. A small change in an actinide's spin doesn't show that the coupling matters little.", "A partly filled 5f shell has several states in r²SCAN, and a calculation can end in one that is up to 0.1 eV per atom above the lowest, with another gap and another ranking of the magnetic orders.", "The moments on neptunium are the spins alone, without the orbital moment, which opposes the spin and is usually as large or larger. The real moments on neptunium, and their order, may be quite different, or they may vanish.", "r²SCAN puts the filled 5f levels of neptunium too high and the empty ones too low, so the real gap may be much wider than r²SCAN's, as it was by 1.5 to 2 eV in our tests of three dioxides."], "caution": "Some of these results are doubtful; see the notes after them.", "values": {"magnetic_order": "ferromagnetic", "kind_of_order_is_decided_in_this_method": false, "net_moment_μB_per_formula_unit": 3.0, "magnetisation_T": 0.22, "site_moments_μB": {"Np": 2.65}, "with_spin_orbit": {"sizes_of_spin_moments_μB": {"Np": 2.52}, "net_spin_moment_μB_per_formula_unit": 2.87}, "without_it_on_the_same_k_points": {"sizes_of_spin_moments_μB": {"Np": 2.65}, "net_spin_moment_μB_per_formula_unit": 3.0}, "list_of_orders": [{"order": "parallel spins", "energy_meV_per_magnetic_atom": 0}, {"order": "spins opposed in none of the Np–Np pairs at 4.96 Å and all at 7.96 Å", "energy_meV_per_magnetic_atom": 0.2}, {"order": "spins opposed in 2/3 of the Np–Np pairs at 4.96 Å and 1/3 at 7.96 Å", "energy_meV_per_magnetic_atom": 0.4}, {"order": "spins opposed in 2/3 of the Np–Np pairs at 4.96 Å and 2/3 at 7.96 Å", "energy_meV_per_magnetic_atom": 0.5}]}, "structure": {"cell": {"a": 4.964, "c": 22.294}, "sites": [["Pb", "3a", 0, 0, 0], ["Np", "3b", 0, 0, 0.5], ["P", "6c", 0, 0, 0.2527], ["O", "6c", 0, 0, 0.3204], ["O", "18f", -0.008, 0.2883, 0.2281]], "relaxed_in": "r²SCAN", "starting_structure": "a calculated one from the Alexandria database"}, "ground_state": {"method": "r²SCAN", "program": "dft", "energy_above_hull_meV_per_atom": 18}, "notes_on_the_results": {"notes": ["By their coarse meshes of k-points, the list's energies can be several meV off.", "The lowest orders that were compared lie within 1 meV per magnetic atom of each other, so in this method the crystal would order only below about 10 K, if at all, unless other pairs of spins couple more strongly.", "The magnetic order is undecided, since the lowest states are too close to rank with confidence. One of them has opposed spins and no net moment, and the values are for another.", "This is the lowest state found from five collinear starts. The list's distances and energies, per Np, are from rougher runs with fewer k-points, on the structure relaxed from parallel spins. With the full k-points, and relaxed only where that promised a gain, the best other state lies within 0.1 meV per Np of it. The gap depends on the order: in r²SCAN and on the same k-points, another state, with opposed spins and no net moment, has a gap that is 0.07 eV wider. The list leaves out the state without moments, which lies at +2494."]}}